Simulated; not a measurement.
{"formula": "Bi2S3", "space_group": "Pnma", "property": "the optical frequencies, with the atoms that move in each", "method": {"name": "lattice dynamics at Γ, starting from the crystal as relaxed in rVV10", "program": "VASP 6.6.1", "run_in": "rVV10", "as_run": ["VASP calculated the vibrations at Γ from displacements in rVV10, for the relaxed crystal."], "in_general": "The harmonic frequencies at the zone centre of the primitive cell are calculated in the ground state's own method and magnetic order, for a metal or an insulator. They leave out the longitudinal shift, anharmonicity and the rest of the zone, so they can't show that a crystal is stable. Against 15 or more crystals' measurements, r²SCAN's and HSE06's highest frequency was typically 2 or 3% off, more if soft. Our DFT code gives the force constants, or VASP the forces on displaced atoms, from which our own scripts take them. The scripts impose the crystal's symmetry and the acoustic sum rule, and find the modes."}, "notes": ["VASP calculated the vibrations at Γ from displacements in rVV10, for the relaxed crystal."], "caution": "Some of these results are doubtful; see the notes after them.", "structure": {"cell": {"a": 11.423, "b": 4.06, "c": 11.224}, "sites": [["Bi", "4c", 0.0093, 0.25, 0.1737], ["Bi", "4c", 0.3376, 0.25, 0.9661], ["S", "4c", 0.0509, 0.25, 0.6299], ["S", "4c", 0.2168, 0.25, 0.3058], ["S", "4c", 0.3784, 0.25, 0.5572]], "relaxed_in": "rVV10", "starting_structure": "a measured one from the Crystallography Open Database"}, "values": {"lowest_optical_vibration_at_Γ_in_cm⁻¹": 17, "highest_vibration_at_Γ_without_the_longitudinal_shift_in_cm⁻¹": 279}, "notes_on_the_results": {"notes": ["Optical vibrations at Γ in cm⁻¹, each with the element that has the largest share of its kinetic energy: 17 (84% Bi), 27 (93% Bi), 32 (94% Bi), 32 (97% Bi), 36 (97% Bi), 39 (97% Bi), 43 (92% Bi), 44 (95% Bi), 45 (94% Bi), 49 (96% Bi), 50 (96% Bi), 53 (94% Bi), 57 (80% Bi), 59 (87% Bi), 70 (92% Bi), 75 (82% Bi), 76 (79% Bi), 82 (92% Bi), 83 (90% Bi), 94 (93% Bi), 100 (81% S), 101 (90% Bi), 110 (70% S), 112 (85% S), 130 (87% S), 159 (99% S), 167 (99% S), 172 (94% S), 172 (97% S), 173 (81% S), 178 (89% S), 180 (95% S), 181 (96% S), 185 (96% S), 188 (95% S), 190 (96% S), 190 (95% S), 199 (91% S), 200 (99% S), 201 (99% S), 203 (95% S), 203 (96% S), 212 (99% S), 214 (98% S), 222 (97% S), 226 (96% S), 228 (94% S), 229 (92% S), 239 (96% S), 243 (96% S), 251 (92% S), 252 (95% S), 258 (89% S), 260 (96% S), 264 (94% S), 267 (94% S), 279 (92% S). In a polar crystal these are the transverse frequencies.", "The lowest frequency is too near zero to tell whether the crystal would distort, since for such a vibration a real one under 20 cm⁻¹ can't be told from an imaginary one.", "Each element's frequency in cm⁻¹, if one of its atoms moved in every primitive cell, all in step, with the other atoms held, as a root mean square over sites and directions: Bi 81 and S 200. The root mean square of all the frequencies at Γ, with the three acoustic ones as zero, is 163 cm⁻¹."], "on_the_method": {"caveats": ["The lowest frequency is too near zero to tell whether the crystal would distort, since for such a vibration a real one under 20 cm⁻¹ can't be told from an imaginary one."]}}, "run_times": {"this_calculation": ["VASP, rVV10 forces in one displaced cell for Γ phonons, 40 runs (20 atoms): from 4.2 min (40 k-points) to 32 min (162 k-points) on 16 vCPUs, summing to 7.0 h."]}}